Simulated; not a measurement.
{"formula": "BaSmCuO2(BO3)", "space_group": "P4bm", "property": "orbital make-up of the electronic states", "method": {"name": "r²SCAN+U (U = 3 eV on Cu), with Löwdin's projections of the states", "program": "our DFT code", "known_error": "In our tests on eleven compounds of Cr to Ni, VASP's U, which acts on other orbitals than our DFT code's, gave the d states 1 to 9 points more of the valence edge, in one made the lowest empty state another band's, and moved the d states' centre up by up to 0.4 eV and the anion's p down by up to 0.6 in the five where those were compared, while another choice of orbitals often changes a share by 10 to 60% of itself."}, "notes": ["Our DFT code projects the states on free atoms' orbitals, made orthogonal by Löwdin's method, and our own script averages over energy, so counts and shares are approximate.", "A shell's centre is the mean energy of the middle 80% of its filled states, over all its element's atoms, and its marks are the means around their 10% and 90% points. Its count includes its share of the bonds, so a formally empty shell has one too.", "What a shell has below the lowest energy that is counted, as in the 2s bands of N, O and F, is left out, so its count can be short.", "Energies are from the valence-band top, and states are counted down to −12 eV, or −17 for Ba 5p. A shell may have gaps between its marks, so its centre is a mean and needn't be a level. Weight in a distant band can pull a mark far out, and the centre too.", "The U lowers the filled states of the shell that it acts on and raises the empty ones, so these figures depend on its size.", "The shares of the highest filled and the lowest empty state are means over any states that are degenerate with them. Those within 0.3 eV can differ, since a flatter band nearby can outweigh that state.", "The rest of the states lies in shells that aren't named, such as most elements' outer s, or in no orbital, as between the atoms. Most metals' empty p shells aren't projected on, so their neighbours' counts and shares take in part of that weight.", "The empty d shell of Ba is projected on for the shares, and not for the counts.", "The d shells of Ba and Sm are wide enough to take in part of the neighbours' states, so their weight in the filled states can be too high.", "These states are calculated without spin–orbit coupling, which would split Ba 5p.", "The remaining notes are on the crystal's structure and ground state.", "Sm is calculated as trivalent, with its 4f electrons held in the core, so their moment and levels are left out. Its PAW file is pslibrary's, regenerated with an added f projector that was set by agreement with VASP.", "Sm's empty 4f level may really lie below the conduction band, and narrow the gap.", "In our tests on ten oxides and oxychlorides of divalent Cu, the gap in r²SCAN with a U missed measured ones by 0.4 eV on average, and was from 1.0 too narrow to 0.4 too wide.", "r²SCAN+U can choose the wrong magnetic order, or give one to a crystal that really has none."], "caution": "The crystal's structure or ground state is in some doubt; see the notes after the results.", "values": {"filled_shells": {"Ba 5p": {"electrons_per_atom": 5.9, "centre_eV": -11.37, "lower_mark_eV": -11.7, "upper_mark_eV": -10.2}, "Sm 5d": {"electrons_per_atom": 1.2, "centre_eV": -3.39, "lower_mark_eV": -5.9, "upper_mark_eV": -1.4}, "Cu 3d": {"electrons_per_atom": 9.2, "centre_eV": -3.61, "lower_mark_eV": -5.4, "upper_mark_eV": -1.4}, "B 2p": {"electrons_per_atom": 1.0, "centre_eV": -4.81, "lower_mark_eV": -6.0, "upper_mark_eV": -3.6}, "O 2p": {"electrons_per_atom": 5.1, "centre_eV": -2.85, "lower_mark_eV": -5.7, "upper_mark_eV": -1.0}}, "shares_within_0.3_eV_of_the_valence_band_top_percent": {"O 2p": 72, "Cu 3d": 23, "Sm 5d": 1, "the rest": 4}, "shares_within_0.3_eV_of_the_conduction_band_bottom_percent": {"Cu 3d": 67, "O 2p": 18, "Sm 5d": 1, "the rest": 14}, "shares_of_the_highest_filled_state_percent": {"O 2p": 75, "Cu 3d": 21, "Sm 5d": 1, "the rest": 3}, "shares_of_the_lowest_empty_state_percent": {"Cu 3d": 70, "O 2p": 13, "Sm 5d": 1, "the rest": 16}}, "structure": {"cell": {"a": 5.496, "c": 7.44}, "sites": [["Ba", "2a", 0, 0, 0], ["Sm", "2a", 0, 0, 0.4926], ["Cu", "2b", 0.5, 0, 0.2732], ["B", "2b", 0.5, 0, 0.7559], ["O", "2b", 0.5, 0, 0.9422], ["O", "4c", 0.156, 0.656, 0.6672], ["O", "4c", 0.2526, 0.7526, 0.2911]], "relaxed_in": "r²SCAN+U (U = 3 eV on Cu)", "starting_structure": "a calculated one from the Materials Project"}, "ground_state": {"method": "r²SCAN+U", "program": "our DFT code", "energy_above_hull_meV_per_atom": 0, "magnetic_order_without_4f_moments": "antiferromagnetic"}, "notes_on_the_results": {"notes": ["The highest energy at which Ba 5p holds most of the states is −10.92 eV, and the next band begins 4.00 eV above that.", "The remaining notes are on the crystal's structure and ground state.", "The electrons with a U may settle in several states, and this is the lowest that a search found in this cell."]}, "run_times": {"this_property": ["Our DFT code, r²SCAN+U single point with density of states, 2 runs (18 atoms, 100 k-points, 800-point k-mesh for the density of states, spin-polarised): 66 to 68 s each on 16 vCPUs (AMD EPYC).", "Of these, the runs added for the analysis of the shells (methods run: r²SCAN+U) used 18 vCPU-minutes.", "Of these, the runs added for the analysis of the band edges (methods run: r²SCAN+U) used 18 vCPU-minutes.", "A calculation may also rest on runs that weren't added for it."]}}